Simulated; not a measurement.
{"formula": "Na4OI2", "space_group": "I4/mmm", "property": "electric field gradients and quadrupole couplings", "method": {"name": "r²SCAN", "program": "dft", "known_error": "In our tests on 74 crystals, 83 quadrupole couplings of various elements lay typically 10% from the measured ones, and within 25% four times in five, though small ones can be far off."}, "notes": ["The gradients are for atoms at rest. Vzz is the tensor's principal value of largest size. A coupling is the size of eQVzz/h, for the isotope's tabulated quadrupole moment Q (Stone, IAEA, INDC(NDS)-0833, 2021). A site's number counts its element's sites in the structure's order.", "Spin–orbit coupling is left out, which can move the gradients at and beside I. In our tests it moved some heavy elements' by next to nothing, and Bi's in Bi₂Se₃ by over half.", "The remaining notes are on the crystal's structure and ground state.", "The gap in r²SCAN is typically 20 to 30% too narrow, by our tests."], "values": {"sites": {"Na1": {"Vzz_1e21_V_per_m2": -3.95, "asymmetry": 0.01, "isotope": "23Na", "quadrupole_coupling_size_MHz": 9.94, "highest_NQR_line_MHz": 4.97}, "Na2": {"Vzz_1e21_V_per_m2": -2.06, "asymmetry": 0.0, "isotope": "23Na", "quadrupole_coupling_size_MHz": 5.18, "highest_NQR_line_MHz": 2.59}, "O": {"Vzz_1e21_V_per_m2": -0.21, "asymmetry": 0.0, "isotope": "17O", "quadrupole_coupling_size_MHz": 0.133, "highest_NQR_line_MHz": 0.04}, "I": {"Vzz_1e21_V_per_m2": 0.13, "asymmetry": 0.0, "Vzz_axis": "along c (towards a neighbouring Na)", "isotope": "127I", "quadrupole_coupling_size_MHz": 2.16, "highest_NQR_line_MHz": 0.647}}}, "structure": {"cell": {"a": 4.642, "c": 15.936}, "sites": [["Na", "4c", 0, 0.5, 0], ["Na", "4e", 0, 0, 0.142], ["O", "2a", 0, 0, 0], ["I", "4e", 0, 0, 0.348]], "relaxed_in": "r²SCAN", "starting_structure": "a measured one from the Crystallography Open Database"}, "ground_state": {"method": "r²SCAN", "program": "dft", "energy_above_hull_meV_per_atom": 0, "magnetic_order": "none"}, "notes_on_the_results": {"notes": ["By Löwdin's projections, I's p orbital along the axis of Vzz holds 1.89 electrons, and the two across it 1.89 each on average. These counts move charge from anions to cations, so they compare only between sites with like neighbours, and to about 0.03 electron. In our tests an imbalance of under 0.2 electron followed the gradient poorly."]}, "run_times": {"this_property": ["r²SCAN single point with electric field gradients (7 atoms, 243 k-points): 6 s on 4 vCPUs (AMD EPYC).", "r²SCAN single point (7 atoms, 243 k-points): 14 s on 4 vCPUs (Intel Xeon).", "Together these used 80 vCPU-seconds."]}}